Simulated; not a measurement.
{"formula": "InGaN2", "space_group": "Pmc2_1", "property": "spin–orbit splittings at the band edges", "method": {"name": "r²SCAN with spin–orbit coupling", "program": "dft", "known_error": "In our tests on 11 semiconductors with no atom heavier than tellurium, r²SCAN's split-off energies were typically 5% under the measured ones (in Carrier and Wei, arXiv:cond-mat/0403409), while its gaps are usually too narrow, and its spin splittings have had only one test against measurement (Sakano et al., arXiv:1205.3005)."}, "notes": ["The bands, and so the gap, were made self-consistent with spin–orbit coupling, with no atom moved."], "structure": {"cell": {"a": 3.344, "b": 5.855, "c": 5.452}, "sites": [["In", "2a", 0, 0.1736, 0], ["Ga", "2b", 0.5, 0.3394, 0.499], ["N", "2a", 0, 0.1838, 0.6014], ["N", "2b", 0.5, 0.3573, 0.1423]], "relaxed_in": "r²SCAN", "starting_structure": "an ordered model of a disordered alloy, made by putting other elements into a structure from the Materials Project or the Crystallography Open Database and relaxing it with the learned potential PET-OMat"}, "values": {"r²SCAN_gap_without_the_coupling_eV": 0.85, "r²SCAN_gap_with_the_coupling_eV": 0.85, "valence_top_at": "Γ", "conduction_bottom_at": "Γ", "valence_spin_splitting_meV": 0, "valence_spin_splitting_coefficient_α_eV_Å": "under 0.05", "conduction_spin_splitting_meV": 0, "conduction_spin_splitting_coefficient_α_eV_Å": "under 0.05"}, "measured": ["Measured on In0.5Ga0.5N (alloy, wurtzite, P63mc): band gap 1.75 eV (film, 295 K, optical absorption)."], "ground_state": {"method": "r²SCAN", "program": "dft", "energy_above_hull_meV_per_atom": 33, "magnetic_order": "none"}, "notes_on_the_results": {"notes": ["Without the coupling, the valence edge at Γ has three levels within 154 meV. With it, the second pair of levels there lies 129 meV lower than the first, and the third 155 meV lower. The closest fit to one threefold level has a split-off energy of 13 meV. That doesn't count as a value, since unrelated levels can fit so small an energy by chance.", "Without the coupling, the conduction edge isn't a threefold level that lies clear of the other bands, so it gets no split-off energy.", "Spins at the valence edge: the band's two branches lie within 1 meV of each other. Near Γ they have no splitting that is linear in k, or one with a coefficient under 0.05 eV Å.", "Spins at the conduction edge: the band's two branches lie within 1 meV of each other. Near Γ they have no splitting that is linear in k, or one with a coefficient under 0.05 eV Å.", "The remaining notes are on the crystal's structure and ground state.", "At its size, the gap in r²SCAN is typically 20 to 40% too narrow, by our tests, and can be under half the real one."]}, "run_times": {"this_property": ["r²SCAN+SOC single point with band energies (8 atoms, 144 k-points, with a search for the band edges over many further k-points): 21 s on 16 vCPUs (AMD EPYC)."]}}